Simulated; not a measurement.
{"formula": "LiGaS2", "space_group": "Pna2_1", "property": "an insulator's optical gap, which is its quasiparticle gap less the exciton's binding", "method": {"name": "G₀W₀ with the Bethe–Salpeter equation, starting from the crystal as relaxed in r²SCAN", "program": "dft", "as_run": ["Optical gap by G₀W₀ and the Bethe–Salpeter equation, in the DFT code, from r²SCAN's states on its structure from r²SCAN. Spin–orbit coupling, phonons and the ions' screening are left out."], "by_quantity": ["optical gap: G₀W₀ and the Bethe–Salpeter equation, for the lowest exciton, which may be dark or indirect"], "in_general": "The lowest singlet exciton's binding energy is taken off G₀W₀'s gap from r²SCAN, which copper can make 1 eV too low. Spin–orbit coupling, phonons and the ions' screening are left out. The result missed 45 measured optical gaps above 3 eV by 0.4 eV on average, against HSE06's 0.8. It was 0.3 eV too high in d⁰ and f⁰ oxides under 5 eV, probably partly because our basis is incomplete, and averaged 0.3 too low above 5 eV. The DFT code calculates the quasiparticle levels and solves the equation. Our own scripts extrapolate both in k-points and basis, subtract the binding from the gap, and use the Wannier–Mott formula for an exciton that is too wide.", "caveats": ["No parameter was fitted to measurement, but r²SCAN is G₀W₀'s usual start here because it came nearest to measured gaps in tests, which may have included this crystal."]}, "notes": ["Optical gap by G₀W₀ and the Bethe–Salpeter equation, in the DFT code, from r²SCAN's states on its structure from r²SCAN. Spin–orbit coupling, phonons and the ions' screening are left out."], "structure": {"cell": {"a": 6.532, "b": 7.87, "c": 6.244}, "sites": [["Li", "4a", 0.0854, 0.1224, 0], ["Ga", "4a", 0.0734, 0.626, 0.0037], ["S", "4a", 0.0663, 0.6163, 0.3699], ["S", "4a", 0.0944, 0.1363, 0.3892]], "relaxed_in": "r²SCAN", "starting_structure": "a measured one from the Crystallography Open Database"}, "values": {"optical_gap_by_G₀W₀_and_the_Bethe–Salpeter_equation_in_eV": 4.64, "energy_of_the_lowest_direct_exciton_by_G₀W₀_and_the_Bethe–Salpeter_equation_in_eV": 4.64, "excess_of_the_least_direct_gap_over_the_band_gap_by_G₀W₀_before_the_exciton_in_eV": 0, "binding_energy_of_the_exciton_that_the_optical_gap_counts_in_eV": 0.26, "band_gap_by_G₀W₀_before_the_exciton_in_eV": 4.9, "is_found_to_have_a_dark_or_weak_lowest_exciton_with_no_bright_line_within_0.4_eV_(counted_as_no_if_its_brightness_isn't_calculated)": false}, "notes_on_the_results": {"notes": ["Band gap by G₀W₀: 4.90 eV, direct, at Γ.", "On r²SCAN's bands, all moved by one shift, the equation binds the lowest singlet exciton by 0.27 eV below the least direct gap, with an electronic permittivity of 4.10 in the random-phase approximation, after numerical corrections to the 0.26 and 0.24 eV that meshes of 256 and 500 k-points give. On G₀W₀'s own levels, by a run on a coarse mesh, that becomes 0.26 eV.", "The lowest singlet is bright.", "Optical gap: 4.64 eV, with a numerical error of about 0.06 eV."], "on_the_method": {"uncertainty_of_the_calculation": {"optical gap": "0.06 eV"}}}, "run_times": {"this_calculation": ["G₀W₀@r²SCAN quasiparticle energies with their ground state, 5 runs (16 atoms): from 7 s (2 k-points, 785 bands, 100 eV screening cutoff) to 72 s (16 k-points, 785 bands, 100 eV screening cutoff) on 4 vCPUs (AMD EPYC), summing to 2.7 min.", "G₀W₀@r²SCAN quasiparticle energies with their ground state (16 atoms, 2 k-points, 3,128 bands, 260 eV screening cutoff): 47 s on 16 vCPUs (AMD EPYC).", "r²SCAN single point with band energies, 2 runs (16 atoms): 7 s (36 k-points, bands at 2 k-points) and 14 s (120 k-points, bands at 12 k-points) on 4 vCPUs (AMD EPYC).", "r²SCAN single point with band energies (16 atoms, 120 k-points, bands at 53 k-points): 30 s on 16 vCPUs (Intel Xeon).", "r²SCAN DFPT permittivity and Born charges with their ground state (16 atoms, 36 k-points, 144-point k-mesh for the field's response in a reduced basis, 384-point k-mesh for the sum of the electric susceptibility): 3.7 min on 16 vCPUs (AMD EPYC).", "BSE@r²SCAN singlet and triplet excitons with their ground state and RPA screening, 5 runs (16 atoms): from 27 s (3×3×3 k-mesh, 11 valence and 4 conduction bands, 258 empty bands in the screening, 50 eV screening cutoff) to 8.0 min (108 k-points, 11 valence and 4 conduction bands, 258 empty bands in the screening, 50 eV screening cutoff) on 16 vCPUs, summing to 15 min.", "BSE@r²SCAN singlet and triplet excitons with their ground state and RPA screening, 2 runs (16 atoms, 11 valence and 4 conduction bands, 258 empty bands in the screening, 50 eV screening cutoff): 72 min (500 k-points) and 96 min (256 k-points) on 60 vCPUs (AMD EPYC).", "BSE@G₀W₀@r²SCAN singlet exciton with its quasiparticle energies and ground state (16 atoms, 3×3×3 k-mesh, 11 valence and 4 conduction bands, 729 empty bands in the screening, 100 eV screening cutoff): 4.8 min on 16 vCPUs (AMD EPYC).", "Together these used 175 vCPU-hours."]}}